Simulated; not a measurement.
{"formula": "BaAsF5", "space_group": "P-1", "property": "spin–orbit splittings at the band edges", "method": {"name": "r²SCAN with spin–orbit coupling", "program": "dft", "known_error": "In our tests on 11 semiconductors with no atom heavier than tellurium, r²SCAN's split-off energies were typically 5% under the measured ones (in Carrier and Wei, arXiv:cond-mat/0403409), while its gaps are usually too narrow, and its spin splittings have had only one test against measurement (Sakano et al., arXiv:1205.3005)."}, "notes": ["The bands, and so the gap, were made self-consistent with spin–orbit coupling, with no atom moved.", "The crystal has an inversion, which with time reversal keeps every level twofold, so no band's spins are split.", "Coordinates of k are in the reciprocal axes of the conventional cell.", "The remaining notes are on the crystal's structure and ground state.", "The gap of a halide in r²SCAN is typically 25 to 35% too narrow, by our tests."], "values": {"r²SCAN_gap_without_the_coupling_eV": 5.92, "r²SCAN_gap_with_the_coupling_eV": 5.91, "valence_top_at": "near k = (0.44, 0.42, −0.39)", "conduction_bottom_at": "zone-boundary point k = (0, 0.5, −0.5)", "valence_spin_splitting_meV": 0, "valence_spin_splitting_coefficient_α_eV_Å": 0, "conduction_spin_splitting_meV": 0, "conduction_spin_splitting_coefficient_α_eV_Å": 0}, "structure": {"cell": {"a": 4.587, "b": 6.044, "c": 8.267, "alpha": 91.64, "beta": 103.64, "gamma": 90.13}, "sites": [["Ba", "2i", 0.1918, 0.2631, 0.3563], ["As", "2i", 0.323, 0.2186, 0.8441], ["F", "2i", 0.0596, 0.7401, 0.2565], ["F", "2i", 0.221, 0.956, 0.912], ["F", "2i", 0.2481, 0.3443, 0.0348], ["F", "2i", 0.3043, 0.5229, 0.6239], ["F", "2i", 0.3115, 0.0141, 0.6251]], "relaxed_in": "r²SCAN", "starting_structure": "a guess, made by putting other elements into another crystal's structure, and relaxing or resizing it with learned potentials"}, "ground_state": {"method": "r²SCAN", "program": "dft", "energy_above_hull_meV_per_atom": 0, "magnetic_order": "none"}, "notes_on_the_results": {"notes": ["Without the coupling, neither edge is a threefold level that lies clear of the other bands, so no split-off energy is given."]}, "run_times": {"this_property": ["r²SCAN+SOC single point with band energies (14 atoms, 40 k-points, with a search for the band edges over many further k-points): 16 s on 16 vCPUs (AMD EPYC)."]}}